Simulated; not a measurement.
{"molecule": "Si(OtBu)", "what": "The cross section and rate for the ionisation of (tert-butoxo)silicon by electrons, with its polarisability, in the gas", "formula": "C4H9OSi", "ligands": {"OtBu": "tert-butoxo"}, "about": "Each species is calculated as one molecule in vacuum, in its lowest form found. Molecules are chosen to fill series, and some have never been made.", "series": ["The ions of M(OtBu), in the gas", "The ions of SiX, in the gas", "The ions of SiHₙ(OtBu), in the gas", "The ions of SiMeₙ(OtBu), in the gas", "The ions of SiFₙ(OtBu), in the gas", "The ions of SiClₙ(OtBu), in the gas", "The ions of Si(OMe)ₙ(OtBu), in the gas", "The ions of Si(OtBu)ₙ, in the gas"], "method": {"structure": "The lowest form found of the neutral, a doublet, from starts that the learned potential OrbMol-v2 proposed. It was relaxed in ωB97X-D3(BJ), in PySCF.", "cross_section": "The binary-encounter-Bethe (BEB) model of Kim and Rudd (Phys. Rev. A 50, 3954), a formula with no fitted constant, on the binding and kinetic energies of Hartree–Fock orbitals from PySCF 2.15.1. Those are in def2-TZVP. The level with the largest share (96%) of the orbital that ωB97X-D3(BJ)'s ion lacks is moved to ωB97M-V's vertical ionisation energy, as is any that lies above that, and the others keep Hartree–Fock's energies, which are often too deep. The rates depend strongly on those levels, so they're rougher than the peak. It's the total over all the ions that a collision gives, but leaves out excitation followed by autoionisation. Orbitals of like energies are listed together. Atoms beyond Ne have that basis uncontracted, and SBKJC core potentials, after Huo and Kim (Chem. Phys. Lett. 319, 576). Ionisation from those cores is left out.", "on_G₀W₀'s_levels": "The same sum, on ωB97X-D3(BJ)'s orbitals in that basis, with their binding energies from PySCF's G₀W₀ (density-fitted, by analytic continuation), and with no level moved. Each estimates a band of the photoelectron spectrum, without spin–orbit coupling, though beyond about 20 eV a real band often breaks up into satellites. Levels that DFT puts deeper than 40 eV only keep DFT's energies, and are marked so. A level's make-up is Löwdin's, in the free atoms' orbitals. Each spin has levels of its own, which only roughly stand for the ion's multiplets.", "dipole_and_polarisability": "ωB97M-V without its VV10 term, in PySCF, with all electrons in x2c-TZVPPall and diffuse functions. The polarisability is the electronic part alone, from the dipole in small static fields."}, "checks_against_measurements": ["On 13 measured peak cross sections of main-group molecules (etchants, CO2 and halides of Si, Ga, Ge and Sn), BEB on Hartree–Fock's levels is off by a mean of 1.54 Å² (20.6%), and it misses the limits that were set beforehand (20% in values, 50% in their differences, and 85% of those with the right sign). Its mean signed error is -9.8%, and its largest is 3.71 Å². Its differences between related molecules are 38% off, and 10 of the 11 that are clearly not zero have the right sign. On those 13, BEB on G₀W₀'s levels is off by 22.7%, and misses the limits too. On 7 more (alcohols, oxides of nitrogen and C2H2), which are too few to judge, the two are off by 12.5% and 20.6%, or 16.1% and 19.5% with a rough value for SiMe4.", "The rates, and the cross sections away from the peak, aren't checked.", "On 240 measured photoelectron bands up to 20 eV, of 50 small closed-shell molecules with no metal (matched in order), G₀W₀ is off by a mean of 0.24 eV (1.6%) and at most 1.0 eV, which passes the limit of 3% that was set beforehand. On 58 measured first bands of closed shells, many with heavy atoms, G₀W₀ is off by a mean of 0.15 eV (1.3%) and at most 0.5 eV, which passes the limit of 3% that was set beforehand. Radicals' aren't checked.", "On 16 measured polarisabilities (of hydrides, halides, three metallocenes and OsO4), ωB97M-V is off by a mean of 0.31 Å³ (3.6%), which passes the limit of 6% that was set beforehand, as do its trends. It had no case like this one, so this counts as unchecked."], "vertical_ionisation_energy_eV": {"ωB97M-V": 6.15, "PBE0-D3(BJ)": 6.46, "r²SCAN-D4": 6.48, "B2GP-PLYP-D3(BJ)": 6.27, "CCSD(T)": 6.33}, "Hartree–Fock_orbitals_[binding_eV,kinetic_eV,electrons]": [[6.9, 16.2, 1, "moved to the ionisation energy"], [10.5, 20.0, 1], [11.8, 30.9, 1], [12.3, 45.6, 2], [12.7, 39.7, 1], [13.2, 32.2, 1], [14.0, 37.7, 4], [14.2, 28.7, 2], [14.9, 30.5, 2], [15.5, 30.0, 3], [15.9, 29.5, 1], [17.1, 31.9, 3], [17.4, 33.4, 1], [18.3, 36.4, 2], [21.5, 41.3, 2], [25.7, 34.9, 4], [29.3, 40.3, 2], [36.8, 67.7, 2], [305.9, 435.9, 8], [559.4, 794.4, 2]], "BEB_cross_section_Å²": {"8 eV": 0.594, "10 eV": 1.15, "12 eV": 1.68, "15 eV": 2.93, "20 eV": 6.11, "30 eV": 10.8, "50 eV": 14.6, "70 eV": 15.4, "100 eV": 14.8, "200 eV": 11.7, "500 eV": 6.81, "1000 eV": 4.12}, "its_peak": {"eV": 72, "Å²": 15.4}, "BEB_rate_coefficient_for_Maxwellian_electrons_m³_per_s": {"kT = 2 eV": {"value": 1.4e-15, "with_the_methods'_highest_and_lowest_ionisation_energies": [1.1e-15, 1.4e-15]}, "kT = 3 eV": {"value": 6.1e-15, "with_the_methods'_highest_and_lowest_ionisation_energies": [5.3e-15, 6.1e-15]}, "kT = 5 eV": {"value": 2.7e-14, "with_the_methods'_highest_and_lowest_ionisation_energies": [2.5e-14, 2.7e-14]}, "kT = 10 eV": {"value": 1.2e-13, "with_the_methods'_highest_and_lowest_ionisation_energies": [1.1e-13, 1.2e-13]}}, "on_G₀W₀'s_levels": {"G₀W₀_levels_[binding_eV,kinetic_eV,electrons,make-up]": [[6.5, 17.4, 1, "89% Si 3p"], [10.4, 29.8, 1, "43% Si 3s, 23% O 2p"], [11.0, 37.3, 1, "29% O 2p, 27% Si 3s"], [11.2, 48.6, 2, "44% O 2p, 38% C 2p"], [11.9, 37.7, 1, "41% C 2p, 21% O 2p"], [12.3, 31.9, 1, "40% C 2p, 25% Si 3s"], [13.0, 38.1, 4, "45% C 2p, 29% H 1s"], [13.5, 29.3, 2, "57% C 2p, 41% H 1s"], [14.1, 30.3, 2, "52% C 2p, 31% H 1s"], [14.5, 29.7, 3, "53% C 2p, 30% H 1s"], [14.8, 29.3, 1, "48% C 2p, 26% H 1s"], [15.8, 31.2, 4, "58% C 2p, 21% H 1s"], [16.8, 35.1, 2, "49% C 2p"], [19.4, 42.2, 2, "35% O 2p"], [22.8, 35.7, 4, "47% C 2s, 32% H 1s"], [25.4, 41.9, 2, "54% C 2s"], [30.9, 67.4, 2, "63% O 2s"], [280.0, 435.5, 8, "99% C 1s", "DFT's"], [523.2, 793.8, 2, "100% O 1s", "DFT's"]], "BEB_cross_section_Å²": {"8 eV": 0.398, "10 eV": 0.888, "12 eV": 1.48, "15 eV": 3.14, "20 eV": 6.87, "30 eV": 12.1, "50 eV": 16.2, "70 eV": 16.9, "100 eV": 16.3, "200 eV": 12.7, "500 eV": 7.4, "1000 eV": 4.47}, "its_peak": {"eV": 70, "Å²": 16.9}, "BEB_rate_coefficient_for_Maxwellian_electrons_m³_per_s": {"kT = 2 eV": 1.1e-15, "kT = 3 eV": 5.7e-15, "kT = 5 eV": 2.8e-14, "kT = 10 eV": 1.3e-13}, "agreement": "Its first level, at 6.52 eV, is 6% above ωB97M-V's vertical ionisation energy. Its peak is 10% above that on Hartree–Fock's levels, and its rate at kT = 3 eV is 7% below theirs."}, "in_ωB97M-V": {"dipole_moment_D": 2.05, "mean_polarisability_Å³": 13.7}, "atoms_in_ωB97X-D3(BJ)_Å": "Si 0.000 0.000 0.000; C 0.423 0.956 3.146; C 0.217 -0.508 2.760; C 1.143 -1.424 3.556; C -1.245 -0.922 2.924; O 0.592 -0.675 1.367; H 1.471 1.251 2.980; H 0.180 1.114 4.208; H -0.227 1.608 2.540; H 2.193 -1.140 3.393; H 1.013 -2.469 3.236; H 0.922 -1.356 4.633; H -1.385 -1.965 2.600; H -1.554 -0.839 3.977; H -1.898 -0.273 2.318", "run_times": ["ωB97X-D3(BJ) relaxations of a neutral species, with its vibrations, and its single points in four functionals and with spin–orbit coupling, and its ions at that structure, its Hartree–Fock orbitals and its dipole in small fields, in PySCF (15 atoms): 552 s on 8 vCPUs (Intel Xeon).", "ωB97X-D3(BJ) single points of a neutral and its cation, with the neutral's Hartree–Fock orbitals and G0W0 levels, in PySCF (15 atoms): 156 s on 4 vCPUs (AMD EPYC)."]}